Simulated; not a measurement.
{"formula": "Ti6RhZn", "space_group": "Pm-3", "property": "orbital make-up of the electronic states", "method": {"name": "r²SCAN, with Löwdin's projections of the states", "program": "our DFT code", "known_error": "In our tests on 61 crystals, our DFT code and VASP agreed within 0.05 eV on a centre and 1 point on a share nine times in ten, but another choice of orbitals often changes a share by 10 to 60% of itself, and typically moves a centre by 0.1 eV, or by 0.3 for an early metal's d and 0.7 for a metal's p."}, "notes": ["Our DFT code projects the states on free atoms' orbitals, made orthogonal by Löwdin's method, and our own script averages over energy, so counts and shares are approximate.", "A shell's centre is the mean energy of the middle 80% of its filled states, over all its element's atoms, and its marks are the means around their 10% and 90% points. Its count includes its share of the bonds, so a formally empty shell has one too.", "In our tests against measurement (in arXiv:1505.05245 and arXiv:2007.11150), r²SCAN put the d states of Zn and Cd 1.6 to 3.2 eV too high.", "Energies are from the Fermi level, and states are counted down to −12 eV, or −17 for Ti 3d and Zn 3d. A shell may have gaps between its marks, so its centre is a mean and needn't be a level. Weight in a distant band can pull a mark far out, and the centre too.", "Densities of states are of both spins, and are converged to about 5%, except beside narrow peaks and in dips. Those at the Fermi level are averaged over about 0.1 eV, so beside a steep edge they take in its tail.", "The rest of the states lies in shells that aren't named, such as most elements' outer s, or in no orbital, as between the atoms. Most metals' empty p shells aren't projected on, so their neighbours' counts and shares take in part of that weight."], "caution": "The crystal's structure or ground state is in some doubt; see the notes after the results.", "structure": {"cell": {"a": 5.034}, "sites": [["Ti", "6f", 0.2506, 0, 0.5], ["Rh", "1a", 0, 0, 0], ["Zn", "1b", 0.5, 0.5, 0.5]], "relaxed_in": "r²SCAN", "starting_structure": "a calculated one from the Alexandria database"}, "values": {"filled_shells": {"Ti 3d": {"electrons_per_atom": 3.0, "centre_eV": -1.34, "lower_mark_eV": -3.4, "upper_mark_eV": -0.3}, "Rh 4d": {"electrons_per_atom": 8.3, "centre_eV": -2.95, "lower_mark_eV": -3.6, "upper_mark_eV": -1.4}, "Zn 3d": {"electrons_per_atom": 9.9, "centre_eV": -7.12, "lower_mark_eV": -7.2, "upper_mark_eV": -7.1}}, "states_at_the_fermi_level_per_eV_per_atom": 0.82, "mean_states_per_eV_per_atom_in_ranges_from_the_fermi_level": {"−1.5 to 0 eV": 1.28, "−0.3 to 0 eV": 0.93, "0 to 0.3 eV": 0.77, "0 to 1.5 eV": 1.12}, "shares_at_the_fermi_level_percent": {"Ti 3d": 82, "Rh 4d": 4, "the rest": 14}, "states_at_the_fermi_level_per_eV_per_atom_of_its_element": {"Ti 3d": 0.89, "Rh 4d": 0.25, "Zn 3d": 0.025}}, "ground_state": {"method": "r²SCAN", "program": "our DFT code", "energy_above_hull_meV_per_atom": 42, "magnetic_order": "ferromagnetic", "kind_of_order_is_decided_in_this_method": false}, "notes_on_the_results": {"notes": ["Within 1.5 eV of the Fermi level the density of states, per eV and atom and averaged over about 0.1 eV, is highest (1.61) at −1.15 eV. It stays above half of that from −1.53 to +0.03 eV, which reaches beyond those 1.5 eV. Within 1.5 eV of the Fermi level it is lowest (0.67) at +0.10 eV.", "The remaining notes are on the crystal's structure and ground state.", "The crystal's relaxation began in space group R-3 with 8 atoms in the primitive cell, and ended within 0.03 Å of the higher symmetry of space group Pm-3.", "The magnetic order is undecided, since the lowest states are too close to rank with confidence. DFT often gives a metal weak moments that the real one lacks, so this one's may not be real."]}, "run_times": {"this_property": ["Our DFT code, r²SCAN single point with density of states (8 atoms, 7×7×7 k-mesh, 13×13×13 k-mesh for the density of states, spin-polarised): 35 s on 16 vCPUs (AMD EPYC)."]}}